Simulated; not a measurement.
{"formula": "Hf3Cu2Au", "space_group": "P4mm", "property": "magnetic ordering temperature, exchange couplings and magnons", "method": {"name": "r²SCAN linear response, with a classical Monte Carlo", "program": "The DFT code and UppASD 6.0.2"}, "notes": ["The spins are turned slightly, with all the electrons free to relax, and the energy is mapped on E = −Σ J e·e over pairs of unit vectors, so a positive J favours parallel spins.", "The model leaves out anisotropy, which can hold a collinear order against a small gain.", "The Curie–Weiss temperature is much rougher than an ordering temperature, and can have the wrong sign where couplings compete.", "A coupling's neighbours are the number of such pairs that an atom of its first site has, on average.", "An element's sites are numbered as they come in the structure.", "The values leave out spin–orbit coupling."], "caution": "Some of these results are doubtful; see the notes after them.", "values": {"curie_temperature_K": null, "mean_field_temperature_K": null, "curie_weiss_temperature_K": 62, "model_keeps_the_order": false, "magnon_bandwidth_meV": null, "mean_spins_with_what_they_induce_μB": {"Hf1": 0.28}, "chief_couplings": [{"pair": "Hf1–Hf1", "distance_Å": 3.31, "neighbours": 4, "J_meV": 2.59}, {"pair": "Hf1–Hf1", "distance_Å": 4.69, "neighbours": 4, "J_meV": 1.21}, {"pair": "Hf1–Hf1", "distance_Å": 6.63, "neighbours": 4, "J_meV": 0.3}, {"pair": "Hf1–Hf1", "distance_Å": 7.41, "neighbours": 8, "J_meV": 0.18}, {"pair": "Hf1–Hf1", "distance_Å": 10.21, "neighbours": 8, "J_meV": -0.05}]}, "structure": {"cell": {"a": 3.313, "c": 9.66}, "sites": [["Hf", "1a", 0, 0, 0], ["Hf", "1a", 0, 0, 0.3313], ["Hf", "1b", 0.5, 0.5, 0.5352], ["Cu", "1a", 0, 0, 0.6904], ["Cu", "1b", 0.5, 0.5, 0.1614], ["Au", "1b", 0.5, 0.5, 0.8361]], "relaxed_in": "r²SCAN", "starting_structure": "a calculated one from the Open Quantum Materials Database"}, "ground_state": {"method": "r²SCAN", "program": "dft", "energy_above_hull_meV_per_atom": 72, "magnetic_order": "ferromagnetic", "kind_of_order_is_decided_in_this_method": false}, "notes_on_the_results": {"notes": ["No d or f shell in it has a moment of over 0.25 μB, so the model takes the atoms with the largest moments for its spins. Such moments needn't act as rigid spins, so its temperatures may be far off.", "In this calculation it is a metal.", "All of one atom's couplings add up to: Hf1 +16.0 meV. The model fades them out between 12 and 24 Å, and each sum is of the faded ones, though the chief couplings are given whole.", "Cooled in UppASD, the model ends in another collinear order, 0.57 meV per spin below this order. That gain is 6.6% of the cooled state's energy. In that state the Hf1–Hf1 pairs at 9.66 Å that are parallel in this order have a mean cosine of −1.00, and the Hf1–Hf1 pairs at 10.21 Å that are parallel in this order have a mean cosine of −1.00.", "In a classical Monte Carlo (UppASD) the cooled state orders at 41 K, against 66 K in mean field. Since that state isn't the collinear order that was calculated, neither of its temperatures is given as a value. Moments this small change their size as they turn, which the model leaves out, so the temperatures may be wrong by a factor of two or more.", "The response is on a k-mesh of 1,125 points, with a smearing of 0.1 eV.", "A metal's distant couplings converge slowly. In our test on 142 metals of up to 16 atoms, by the force theorem, a k-mesh 1.5 times as fine, with the couplings faded out by 36 Å, changed the mean-field temperature by a median 1%. It changed those stiffnesses and magnon speeds that we would give as values by a median 3%, and one in ten by over 14%, and it reversed the order's stability against small turns in 9 of the metals.", "The remaining notes are on the crystal's structure and ground state.", "The magnetic order is undecided, since a rougher run with opposed spins, which are slight within the atomic spheres, ended near or below parallel spins and wasn't followed up. DFT often gives a metal weak moments that the real one lacks, so this one's may not be real."]}, "run_times": {"this_property": ["r²SCAN single point (6 atoms, 128 k-points, spin-polarised, light settings): 20 s on 4 vCPUs (Intel Xeon).", "r²SCAN single point with exchange couplings (6 atoms, 1,125 k-points, spin-polarised): 14 min on 8 vCPUs (Intel Xeon).", "UppASD, classical Heisenberg Monte Carlo temperature scan with the model's ground state (1 spin and 282 couplings per cell, supercells of some thousands of spins): 6.5 min on 2 vCPUs (Intel Xeon).", "Together these used 2.2 vCPU-hours."]}}